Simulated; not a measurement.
{"formula": "Co6RhIr", "space_group": "P-6m2", "property": "magnetic moments under pressure", "method": {"name": "r²SCAN, from cells of slightly less and more volume with the shape and atoms relaxed, at 0 K", "program": "dft", "known_error": "In our tests of r²SCAN on three strongly magnetic metals, the net moment's fall with pressure was within 12% of the measured one in two of them, but three times too small in YFe₂, and in 29 crystals whose d ln m/d ln V was 1 or more, another meta-GGA found no magnetic order in half, and typically differed by a factor of two in the rest."}, "notes": ["The values leave out spin–orbit coupling.", "The remaining notes are on the crystal's structure and ground state.", "r²SCAN puts the magnetic metals Cr, Fe and Co too low in energy beside many of their compounds, so one that has been made can seem unstable, most of all where that element is among its competing phases.", "The magnetic orders were compared without spin–orbit coupling, which is strong on Rh and Ir, and can change which is lowest.", "r²SCAN can give a metal moments that are too large, or that the real one lacks, and can choose the wrong order."], "values": {"log_moment_slope_with_log_volume": 0.58, "hydrostatic_bulk_modulus_GPa": 238}, "structure": {"cell": {"a": 5.136, "c": 4.103}, "sites": [["Co", "3j", 0.5052, 0.4948, 0], ["Co", "3k", 0.8286, 0.1714, 0.5], ["Rh", "1a", 0, 0, 0], ["Ir", "1d", "1/3", "2/3", 0.5]], "relaxed_in": "r²SCAN", "starting_structure": "a calculated one from the Alexandria database"}, "ground_state": {"method": "r²SCAN", "program": "dft", "energy_above_hull_meV_per_atom": 14, "magnetic_order": "ferromagnetic"}, "notes_on_the_results": {"notes": ["With 2% less and more volume (steps of 0.02 in ln V), and the shape and atoms relaxed, in the same magnetic order, the pressure changes by +4.99 and −4.53 GPa, which is a bulk modulus of 238 GPa. Each 1% of volume changes a by 0.34% and c by 0.31%.", "The integral of the spin density's size, which is 1.86 μB per atom, changes by −1.18% when squeezed and by +1.16% when stretched, so d ln m/d ln V is 0.58. The net moment changes by −0.132 and +0.133 μB per formula unit."]}, "run_times": {"this_property": ["r²SCAN relaxation in a fixed cell, 5 runs (8 atoms, 1,200 k-points, spin-polarised): from 13 s (1 step) to 24 s (3 steps) on 16 vCPUs (AMD EPYC), summing to 99 s."]}}